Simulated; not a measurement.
{"subject": "Diffusion of one Ir adatom at a close-packed step of W(110)", "series": ["Adatoms at a close-packed step of W(110), in which the adatom changes", "Ir adatoms at a close-packed step of metals' bcc (110) faces, in which the substrate's metal changes"], "substrate": "The cell has W₈₀ and one adatom, in 10.95 × 11.83 Å at 90°, and is 24.8 Å high. It was cut from the bcc crystal (a = 3.162 Å in r²SCAN+rVV10), with close-packed rows along x, and its lowest 40 atoms are held. The slab is the vicinal (5 4 1) face, whose straight steps have no kinks and lie only four or five rows apart. The clean slab was relaxed in each semilocal method, also from one random shake, which found nothing lower by over 0.02 eV. No other reconstruction was tried, whatever the real face does.", "method": {"r²SCAN+rVV10": "Plane-wave PAW in the DFT code, with a cutoff of 570 eV (the middle of a smooth one), 3 × 3 k-points centred on Γ, Gaussian smearing of 0.15 eV extrapolated to zero, and a dipole correction. Spin is collinear, with a free moment. Each site and saddle is converged to 0.03 eV/Å on DFT's own forces, and each saddle's DFT curvature along its path is negative or nearly zero, unless a doubt says otherwise. Forces had an SCF tolerance of 1e-6 eV an atom, which is looser than the default. Each energy had the default, and the program's search for lower electronic states. In a magnetic slab that search keeps the order of the slab's moments.", "PBEsol": "Converged in the same way at its own lattice constant (-0.2%), with a cutoff of 420 eV. Its points began at r²SCAN+rVV10's, and it had no search of its own for other sites or paths.", "RPBE": "Converged in the same way at its own lattice constant (+1.1%), with a cutoff of 420 eV. Its points began at r²SCAN+rVV10's, and it had no search of its own for other sites or paths.", "search": "The learned potential PET-MAD-S v1.6.0 and then PET-OMAD-S v1.0.0, corrected to this case's 35 r²SCAN+rVV10 points, proposed the structures. From 26 unlike places it found 4 sites and traced 5 paths between sites, and 1 exchange with one surface atom, of which DFT followed the lowest if it came within about 0.6 eV of the hops. Every energy here is DFT's, but which sites a saddle joins, and the stability of each point in other directions, rest on that corrected potential.", "left_out": "The energies have no zero-point or thermal part, and no spin–orbit coupling. The cell is neutral, and the surface has no defects but those named."}, "known_errors": ["Against 5 measured barriers along steps, r²SCAN+rVV10's median error is 35% (0.27 eV), and against 10 measured Ehrlich–Schwoebel barriers it is 0.15 eV (120% of their mean size), with 0.68 eV the worst. PBEsol's are 39% and 136%, and RPBE's 30% and 98%. Always guessing the median measured value would err by 18% and 0.05 eV (44%), so both miss our marks. It was noticed afterwards that one measured descent probably counts from a trap at the step's brink. Counted so, r²SCAN+rVV10's median error falls to 0.10 eV (85%), which still misses. Real steps have kinks, at which descent can be easier. On flat faces, mostly of metals, r²SCAN+rVV10's barriers have a median error of 26% against 87 measurements, which misses our mark of 20%.", "Against 26 measured adsorption energies of metal atoms, nearly all on metals, r²SCAN+rVV10's median error is 26% (0.53 eV; always guessing the measured median gives 15%), and it binds too strongly in 21. That misses our mark of 10%.", "A harder search from other starts, begun on another potential, was made for 7 random cases of this sort (1 slower one had not ended, and may do worse). It changed none of 27 barriers by over 0.03 eV, and 1 more had a value in only one of the searches. Rearranged structures are only met by chance, and it met one over 0.1 eV below the usual search's lowest in none of those cases.", "In 4 random cases at steps, one more layer with a finer k-mesh and more vacuum changed barriers by a mean of 0.02 eV (4% of their mean size) and at most 0.05 eV, and adsorption energies by a mean of 0.01 eV (1% or less of their mean size) and at most 0.01 eV. It changed one case's Ehrlich–Schwoebel barriers by more, from +0.09 to -0.06 eV by a hop, and from -0.07 to -0.16 by exchange. Wider terraces weren't tried. "], "meanings": "An adsorption energy is from the clean slab and the free atom, and is negative where the atom binds. The terrace's hop runs along the step, between the first and second rows behind the edge's own. A barrier for descending counts from the lowest site at the brink, or from the terrace's if the brink has none. An Ehrlich–Schwoebel barrier is the descent's saddle less that of the terrace's hop. In an exchange the adatom takes the place of an atom of the edge, and pushes it out to the step's foot. Exchange on the terrace and along the foot isn't covered, though on some (100) faces it is the terrace's easier move.", "doubts": ["Some of these results are doubtful; see the notes after them."], "energies_eV": {"barrier for hopping on the terrace": {"r²SCAN+rVV10": 1.008, "PBEsol": 0.989, "RPBE": 0.909}, "barrier for hopping along the step's foot": {"r²SCAN+rVV10": 0.751, "PBEsol": 0.713, "RPBE": 0.639}, "barrier for descending by a hop": {"r²SCAN+rVV10": 1.284, "PBEsol": 1.277, "RPBE": 1.068}, "Ehrlich–Schwoebel barrier, by a hop": {"r²SCAN+rVV10": 0.541, "PBEsol": 0.532, "RPBE": 0.375}, "barrier for descending by exchange": {"r²SCAN+rVV10": 1.499, "PBEsol": 1.386, "RPBE": 1.413}, "Ehrlich–Schwoebel barrier, by exchange": {"r²SCAN+rVV10": 0.756, "PBEsol": 0.641, "RPBE": 0.721}, "energy at the step's foot, from the terrace": {"r²SCAN+rVV10": -0.204, "PBEsol": -0.256, "RPBE": -0.059}, "adsorption energy at the step's foot": {"r²SCAN+rVV10": -8.007, "PBEsol": -8.743, "RPBE": -7.105}}, "agreement_between_methods": ["The barrier for hopping along the step's foot spans 0.112 eV among these 3 methods, or 16% of their mean size.", "The adsorption energy at the step's foot spans 1.638 eV among these 3 methods, or 21% of their mean size.", "Of descent by a hop and descent by exchange, descent by a hop is lower in r²SCAN+rVV10, PBEsol and RPBE.", "They agree on the sign of each energy that more than one of them gives."], "rates_per_second": {"about": "At 25, 100, 250 and 400 °C, for crossing one copy of that saddle from the site that its barrier counts from, by transition-state theory with no tunnelling or recrossing. Every method takes r²SCAN+rVV10's prefactors, which treat the adatom alone, on a held slab, as a quantum harmonic oscillator. The prefactors haven't been checked against measurements, and an error of 0.1 eV in a barrier changes a rate 49-fold at 25 °C and 5.6-fold at 400 °C.", "hopping on the terrace": {"prefactor": "9.3e11, 9.3e11, 9.3e11, 9.3e11 (from vibrations of 0.9, 3.1 and 5.4 THz at the site, and 3.1 and 5.4 THz across the saddle)", "r²SCAN+rVV10": "8.5e-6, 2.3e-2, 1.8e2, 2.6e4", "PBEsol": "1.8e-5, 4.1e-2, 2.8e2, 3.7e4", "RPBE": "4.0e-4, 4.9e-1, 1.6e3, 1.5e5", "fastest_over_slowest": "47, 22, 9, 5.5"}, "hopping along the step's foot": {"prefactor": "2.1e12, 2.1e12, 2.1e12, 2.1e12 (from vibrations of 2.0, 2.6 and 4.5 THz at the site, and 2.4 and 4.5 THz across the saddle)", "r²SCAN+rVV10": "4.3e-1, 1.5e2, 1.2e5, 5.1e6", "PBEsol": "1.9e0, 5.0e2, 2.9e5, 9.8e6", "RPBE": "3.4e1, 5.0e3, 1.5e6, 3.5e7", "fastest_over_slowest": "78, 33, 12, 6.9"}, "descending by a hop": {"prefactor": "1.1e12, 1.1e12, 1.1e12, 1.1e12 (from vibrations of 1.2, 3.0 and 5.2 THz at the site, and 3.0 and 5.5 THz across the saddle)", "r²SCAN+rVV10": "2.2e-10, 5.0e-6, 4.7e-1, 2.7e2", "PBEsol": "2.8e-10, 6.2e-6, 5.4e-1, 3.0e2", "RPBE": "9.6e-7, 4.1e-3, 5.6e1, 1.1e4", "fastest_over_slowest": "4.5e3, 8.3e2, 1.2e2, 41"}, "descending by exchange": {"prefactor": "9.3e11, 9.3e11, 9.3e11, 9.3e11 (assumed to be that for hopping on the terrace, so these rates may be tenfold off or more)", "r²SCAN+rVV10": "4.3e-14, 5.3e-9, 3.4e-3, 5.6e0", "PBEsol": "3.5e-12, 1.8e-7, 4.1e-2, 3.9e1", "RPBE": "1.2e-12, 7.6e-8, 2.3e-2, 2.4e1", "fastest_over_slowest": "81, 34, 12, 7"}}, "sites_and_saddles_in_r²SCAN+rVV10": {"terrace site": {"nearest_neighbours_A": "1 W at 2.42, 1 W at 2.43, 1 W at 2.82, 1 W at 2.88", "distance_beyond_the_edge's_row_A": -3.74, "height_over_the_edge's_row_A": 1.92, "most_displaced_atom_of_the_slab": "W, by 0.09 Å", "adatom's_Bader_charge_e": -0.89, "adatom's_Hirshfeld_moment_muB": 0.0, "change_in_the_work_function_eV": -0.25, "atoms_around_the_adatom_A": "Ir 0.00 0.00 0.00; W -0.97 -1.61 -1.53; W 0.90 1.00 -2.02; W 1.82 -1.54 -1.51; W -1.87 0.94 -1.98; W -0.05 -0.74 -3.92"}, "saddle on the terrace": {"energy_over_the_terrace_site_eV": 1.008, "nearest_neighbours_A": "2 W at 2.38", "distance_beyond_the_edge's_row_A": -3.76, "height_over_the_edge's_row_A": 1.97, "most_displaced_atom_of_the_slab": "W, by 0.12 Å", "adatom's_Bader_charge_e": -0.85, "adatom's_Hirshfeld_moment_muB": 0.02, "change_in_the_work_function_eV": -0.19, "adatom's_rough_share_of_the_motion_along_the_path": 0.91, "atoms_around_the_adatom_A": "Ir 0.00 0.00 0.00; W -0.53 1.00 -2.09; W 0.49 -1.70 -1.60; W 2.24 0.91 -2.03; W -2.27 -1.56 -1.56; W 3.21 -1.61 -1.60; W -3.23 0.94 -2.07"}, "site at the brink": {"energy_over_the_terrace_site_eV": 0.265, "nearest_neighbours_A": "1 W at 2.44, 1 W at 2.45, 1 W at 2.78, 1 W at 2.84", "distance_beyond_the_edge's_row_A": -1.19, "height_over_the_edge's_row_A": 1.88, "most_displaced_atom_of_the_slab": "W, by 0.10 Å", "adatom's_Bader_charge_e": -0.91, "adatom's_Hirshfeld_moment_muB": 0.0, "change_in_the_work_function_eV": -0.18, "atoms_around_the_adatom_A": "Ir 0.00 0.00 0.00; W 1.00 1.03 -1.98; W -0.92 -1.59 -1.62; W -1.76 0.95 -1.93; W 1.87 -1.45 -1.57; W -0.02 -0.76 -3.88"}, "saddle of the descent by a hop": {"energy_over_the_terrace_site_eV": 1.549, "nearest_neighbours_A": "1 W at 2.37, 1 W at 2.38", "distance_beyond_the_edge's_row_A": 0.94, "height_over_the_edge's_row_A": 1.74, "most_displaced_atom_of_the_slab": "W, by 0.11 Å", "adatom's_Bader_charge_e": -0.78, "adatom's_Hirshfeld_moment_muB": 0.01, "cell's_moment_muB": 0.24, "change_in_the_work_function_eV": -0.03, "adatom's_rough_share_of_the_motion_along_the_path": 0.98, "atoms_around_the_adatom_A": "Ir 0.00 0.00 0.00; W 1.40 0.58 -1.82; W -1.45 0.58 -1.80; W 0.34 -1.21 -3.61; W 0.39 3.07 -2.29; W -0.53 1.35 -4.15"}, "saddle of the descent by exchange": {"energy_over_the_terrace_site_eV": 1.764, "nearest_neighbours_A": "1 W at 2.44, 1 W at 2.52, 1 W at 2.57, 1 W at 2.82", "distance_beyond_the_edge's_row_A": -0.83, "height_over_the_edge's_row_A": 1.36, "most_displaced_atom_of_the_slab": "W, by 1.16 Å, with its neighbours 1 Ir at 2.44, 1 W at 2.45, 1 W at 2.56, 1 W at 2.83 Å", "adatom's_Bader_charge_e": -0.99, "adatom's_Hirshfeld_moment_muB": 0.26, "cell's_moment_muB": 0.4, "change_in_the_work_function_eV": -0.05, "adatom's_rough_share_of_the_motion_along_the_path": 0.31, "atoms_around_the_adatom_A": "Ir 0.00 0.00 0.00; W -0.20 -2.20 -1.04; W -1.37 1.42 -1.57; W 1.42 1.47 -1.56; W 2.37 -1.01 -1.15; W 0.40 -0.37 -3.39; W -3.10 -1.07 -1.20; W -2.31 -0.31 -3.46"}, "site at the step's foot": {"energy_over_the_terrace_site_eV": -0.204, "nearest_neighbours_A": "1 W at 2.44, 1 W at 2.56, 1 W at 2.64, 1 W at 2.78", "distance_beyond_the_edge's_row_A": 2.54, "height_over_the_edge's_row_A": -0.19, "most_displaced_atom_of_the_slab": "W, by 0.10 Å", "adatom's_Bader_charge_e": -1.0, "adatom's_Hirshfeld_moment_muB": 0.01, "change_in_the_work_function_eV": 0.01, "atoms_around_the_adatom_A": "Ir 0.00 0.00 0.00; W 1.04 0.74 -2.08; W -0.86 -1.84 -1.56; W -0.80 2.51 -0.26; W -1.79 0.71 -2.01; W 1.91 -1.79 -1.60; W 1.97 2.50 -0.29; W 0.05 -0.95 -3.99; W 0.07 3.27 -2.57"}, "saddle along the step's foot": {"energy_over_the_terrace_site_eV": 0.547, "nearest_neighbours_A": "1 W at 2.44, 1 W at 2.55, 1 W at 2.58", "distance_beyond_the_edge's_row_A": 2.52, "height_over_the_edge's_row_A": -0.03, "most_displaced_atom_of_the_slab": "W, by 0.13 Å", "adatom's_Bader_charge_e": -0.9, "adatom's_Hirshfeld_moment_muB": 0.01, "change_in_the_work_function_eV": 0.02, "adatom's_rough_share_of_the_motion_along_the_path": 0.94, "atoms_around_the_adatom_A": "Ir 0.00 0.00 0.00; W -0.46 0.69 -2.30; W 0.62 2.43 -0.44; W 0.51 -1.85 -1.72; W 2.34 0.67 -2.18; W -2.16 2.42 -0.44; W -2.22 -1.85 -1.76; W -3.17 0.66 -2.18; W 3.26 -1.85 -1.80; W 3.32 2.49 -0.43"}}, "clean_surface": {"work_function_eV": {"r²SCAN+rVV10": 4.75, "PBEsol": 4.71, "RPBE": 4.47}, "largest_Hirshfeld_moment_of_an_atom_muB": {"r²SCAN+rVV10": 0.26, "PBEsol": 0.0, "RPBE": 0.0}}, "free_atom": {"moment_muB": {"r²SCAN+rVV10": 3.0, "PBEsol": 3.0, "RPBE": 3.0}}, "notes_on_the_results": {"doubts": ["The clean slab is magnetic in r²SCAN+rVV10 (up to 0.26 μB on an atom), but not in PBEsol and RPBE. That magnetism may be an error of the functional, which its values then carry."]}, "run_times": ["r²SCAN+rVV10 relaxation of a bulk metal in the DFT code (1 atoms): 9 s on 8 vCPUs (AMD EPYC).", "r²SCAN+rVV10 relaxation of a clean slab (80 atoms): 2,432 s on 16 vCPUs (AMD EPYC).", "search for sites and paths on the learned potential PET-MAD-S v1.6.0 (81 atoms): 317 s on 8 vCPUs (Intel Xeon).", "r²SCAN+rVV10 single points that steer the search in the DFT code, 7 runs (81 atoms): 600 to 4,804 s each on 16 vCPUs (AMD EPYC, Intel Xeon).", "search for sites and paths on the learned potential PET-OMAD-S v1.0.0, corrected to the DFT points so far, 4 runs (81 atoms): 124 to 350 s each on 8 vCPUs (AMD EPYC, Intel Xeon).", "r²SCAN+rVV10 points that settle a minimum, and its search for lower states, in the DFT code, 3 runs (81 atoms): 2,117 to 5,945 s each on 16 vCPUs (AMD EPYC).", "r²SCAN+rVV10 points that settle a saddle, and its search for lower states, in the DFT code, 4 runs (81 atoms): 120 to 237 s each on one H100.", "r²SCAN+rVV10 single point of a clean slab, with the search for lower states, in the DFT code (80 atoms): 8,766 s on 16 vCPUs (Intel Xeon).", "r²SCAN+rVV10 states of a free atom in the DFT code (1 atoms): 242 s on 8 vCPUs (AMD EPYC).", "r²SCAN+rVV10 single points for the adatom's vibrations in the DFT code, 3 runs (81 atoms): 1,303 to 1,703 s each on 16 vCPUs (AMD EPYC, Intel Xeon 6975P-C).", "r²SCAN+rVV10 single points for the adatom's vibrations in the DFT code, 3 runs (81 atoms): 69 to 77 s each on one H100.", "PBEsol relaxation of a bulk metal in the DFT code (1 atoms): 8 s on 8 vCPUs (AMD EPYC).", "PBEsol relaxation of a clean slab, 2 runs (80 atoms): 50 to 360 s each on 16 vCPUs (AMD EPYC).", "PBEsol single point of a clean slab, with the search for lower states, in the DFT code (80 atoms): 309 s on 16 vCPUs (AMD EPYC).", "PBEsol states of a free atom in the DFT code (1 atoms): 30 s on 8 vCPUs (AMD EPYC).", "PBEsol points that settle a minimum, and its search for lower states, in the DFT code, 3 runs (81 atoms): 812 to 1,073 s each on 16 vCPUs (Intel Xeon, Intel Xeon Platinum 8488C).", "PBEsol points that settle a saddle, and its search for lower states, in the DFT code, 4 runs (81 atoms): 37 to 54 s each on one H100.", "RPBE relaxation of a bulk metal in the DFT code (1 atoms): 7 s on 8 vCPUs (AMD EPYC).", "RPBE relaxation of a clean slab, 2 runs (80 atoms): 54 to 325 s each on 16 vCPUs (AMD EPYC).", "RPBE single point of a clean slab, with the search for lower states, in the DFT code (80 atoms): 349 s on 16 vCPUs (AMD EPYC).", "RPBE states of a free atom in the DFT code (1 atoms): 49 s on 8 vCPUs (AMD EPYC).", "RPBE points that settle a minimum, and its search for lower states, in the DFT code, 3 runs (81 atoms): 964 to 2,662 s each on 16 vCPUs (Intel Xeon, Intel Xeon Platinum 8488C).", "RPBE points that settle a saddle, and its search for lower states, in the DFT code, 4 runs (81 atoms): 40 to 63 s each on one H100."]}